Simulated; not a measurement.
{"formula": "La9Ru2Ir4", "space_group": "P-3c1", "property": "orbital make-up of the electronic states", "method": {"name": "r²SCAN, with Löwdin's projections of the states", "program": "our DFT code", "known_error": "In our tests on 61 crystals, our DFT code and VASP agreed within 0.05 eV on a centre and 1 point on a share nine times in ten, but another choice of orbitals often changes a share by 10 to 60% of itself, and typically moves a centre by 0.1 eV, or by 0.3 for an early metal's d and 0.7 for a metal's p."}, "notes": ["Our DFT code projects the states on free atoms' orbitals, made orthogonal by Löwdin's method, and our own script averages over energy, so counts and shares are approximate.", "A shell's centre is the mean energy of the middle 80% of its filled states, over all its element's atoms, and its marks are the means around their 10% and 90% points. Its count includes its share of the bonds, so a formally empty shell has one too.", "Energies are from the Fermi level, and states are counted down to −12 eV, or −17 for La 5d. A shell may have gaps between its marks, so its centre is a mean and needn't be a level. Weight in a distant band can pull a mark far out, and the centre too.", "Densities of states are of both spins, and are converged to about 5%, except beside narrow peaks and in dips. Those at the Fermi level are averaged over about 0.1 eV, so beside a steep edge they take in its tail.", "The rest of the states lies in shells that aren't named, such as most elements' outer s, or in no orbital, as between the atoms. Most metals' empty p shells aren't projected on, so their neighbours' counts and shares take in part of that weight.", "The d shell of La is wide enough to take in part of the neighbours' states, so its weight in the filled states and at the Fermi level can be too high.", "The f shell of La is empty in the free atom, so its count is mixed in from other states, and its weight in the filled states and at the Fermi level depends much on the projection.", "These states are calculated without spin–orbit coupling, which would split Ir 5d."], "values": {"filled_shells": {"La 5d": {"electrons_per_atom": 2.1, "centre_eV": -2.12, "lower_mark_eV": -3.5, "upper_mark_eV": -0.4}, "La 4f": {"electrons_per_atom": 0.2, "centre_eV": -1.89, "lower_mark_eV": -3.0, "upper_mark_eV": -0.6}, "Ru 4d": {"electrons_per_atom": 7.5, "centre_eV": -1.68, "lower_mark_eV": -2.7, "upper_mark_eV": -1.1}, "Ir 5d": {"electrons_per_atom": 8.0, "centre_eV": -2.5, "lower_mark_eV": -3.3, "upper_mark_eV": -1.6}}, "states_at_the_fermi_level_per_eV_per_atom": 0.53, "mean_states_per_eV_per_atom_in_ranges_from_the_fermi_level": {"−1.5 to 0 eV": 0.9, "−0.3 to 0 eV": 0.52, "0 to 0.3 eV": 0.49, "0 to 1.5 eV": 0.97}, "shares_at_the_fermi_level_percent": {"La 5d": 56, "Ir 5d": 7, "Ru 4d": 7, "La 4f": 6, "the rest": 24}, "states_at_the_fermi_level_per_eV_per_atom_of_its_element": {"La 5d": 0.5, "La 4f": 0.05, "Ru 4d": 0.27, "Ir 5d": 0.14}}, "structure": {"cell": {"a": 7.243, "c": 19.478}, "sites": [["La", "6f", 0.3261, 0, 0.25], ["La", "12g", -0.0016, 0.3324, 0.5842], ["Ru", "4c", 0, 0, 0.1697], ["Ir", "4d", "1/3", "2/3", 0.334], ["Ir", "4d", "1/3", "2/3", 0.4995]], "relaxed_in": "r²SCAN", "starting_structure": "a calculated one from the Alexandria database"}, "ground_state": {"method": "r²SCAN", "program": "our DFT code", "energy_above_hull_meV_per_atom": 36, "magnetic_order": "none"}, "notes_on_the_results": {"notes": ["Within 1.5 eV of the Fermi level the density of states, per eV and atom and averaged over about 0.1 eV, is highest (2.24) at −1.30 eV. Within 1.5 eV of the Fermi level it is lowest (0.42) at −0.50 eV."]}, "run_times": {"this_property": ["Our DFT code, r²SCAN single point with density of states (30 atoms, 108 k-points, 484-point k-mesh for the density of states): 5.1 min on 16 vCPUs (Intel Xeon)."]}}